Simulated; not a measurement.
{"series": "Quadrupole couplings: perfect cells of amorphous In–Ga–Zn oxide (In:Ga:Zn = 4:1:1)", "what_changes": "the cell, or the atom", "about": "These values are gathered from the members' own records, and the series may have further members that aren't given here. A pair of members is compared in the methods that have both. The methods disagree on it if two put it in opposite orders, each by more than any stated margin, and it's otherwise too close to tell if one is within that margin. Signs are counted likewise. A percentage is null where the mean size is within the margin. Agreement between methods doesn't show that they're right.", "quantities": [{"quantity": "the mean size of ¹¹⁵In's C_Q over a cell's atoms, in MHz", "methods_and_checks": ["Plane-wave PAW DFT in VASP 6.6.1, with the potentials In_d, Ga_d_GW, Zn, O and H, at 450 eV, in a periodic amorphous cell of about 72 metal atoms, made self-consistent at the one k-point (¼, ¼, ¼). Each run begins with a rough one in PBEsol, which in a charged cell gives a BRMIX warning, as it starts from neutral atoms. Every run is a single point at a structure that r²SCAN relaxed in our DFT code, in a cell that a learned potential had quenched. r²SCAN and LAK are meta-GGAs, and HSE06 is a screened hybrid. A quadrupole coupling, as NMR sees it, is C_Q = eQV_zz/h, where V_zz is the largest principal value in size of the electric field gradient at the nucleus, with the atoms at rest and no spin. η is that tensor's asymmetry, from 0 to 1, and near 1 the sign of C_Q means little. Q is 2.85783 for ²H, −25.58 for ¹⁷O, 772 for ¹¹⁵In, 107 for ⁷¹Ga and 122 for ⁶⁷Zn, in mb (Pyykkö, Mol. Phys. 116, 1328, 2018), the last good to 8%. The cores are frozen, so their polarisation is left out. Semicore r²SCAN frees the s and p shells under the metals' d shells, with their _sv_GW potentials at 520 eV. In, Ga and Zn count as bonded to O within 2.65, 2.35 and 2.5 Å, and to H within 2.45, 2.2 and 2.25, and H to O within 1.3. Against PySCF's r²SCAN with all electrons in 11 small molecules, the gradients at In, Ga and Zn were on average 10 to 12% too small with the usual potentials, and 2 to 4% with semicore ones, which free the next s and p shells. With either they were about 4% too small at O, and 3% too large at H. In four cells of amorphous InGaZnO₄, semicore potentials raised In's by 10%, Ga's by 9% and Zn's by 4%. No value here is corrected for that. In five defects' cells with the usual potentials, a cutoff of 600 eV or four k-points moved an element's in r²SCAN by under 1% on average. No larger cell was tried, and no second code has repeated a film. Against seven measured couplings of Zn, Ga and O in crystalline oxides and hydroxides, r²SCAN's median miss was 20%, which misses our bar of 15%, LAK's 20% and HSE06's 18%. r²SCAN's were 20 to 26% too small at three Ga, 43% at the one Zn, and up to 17% too large at three O. With semicore potentials, which we tried afterwards, its median miss was 18%. We found none at In or H, or in a film."], "members": [{"member": "cell 1", "r²SCAN": 195.0, "LAK": 193.0, "HSE06": 205.0, "semicore r²SCAN": 212.0}, {"member": "cell 2", "r²SCAN": 195.0, "LAK": 193.0, "HSE06": 205.0, "semicore r²SCAN": 211.0}, {"member": "cell 3", "r²SCAN": 208.0, "LAK": 206.0, "HSE06": 219.0, "semicore r²SCAN": 225.0}, {"member": "cell 4", "r²SCAN": 195.0, "LAK": 193.0, "HSE06": 205.0, "semicore r²SCAN": 213.0}, {"member": "cell 5", "r²SCAN": 204.0, "LAK": 202.0, "HSE06": 215.0, "semicore r²SCAN": 223.0}, {"member": "cell 6", "r²SCAN": 213.0, "LAK": 211.0, "HSE06": 225.0, "semicore r²SCAN": 230.0}, {"member": "cell 7", "r²SCAN": 184.0, "LAK": 182.0, "HSE06": 195.0, "semicore r²SCAN": 199.0}], "agreement": {"margin": 2.0, "all methods": {"on_each_member's_sign": {"agree": 7, "disagree": 0}, "on_each_pair's_order": {"agree": 17, "disagree": 0, "too_close_to_tell": 4}}, "LAK against r²SCAN": {"on_each_member's_sign": {"agree": 7, "disagree": 0}, "on_each_pair's_order": {"agree": 18, "disagree": 0, "too_close_to_tell": 3}, "mean_difference": -2.0, "mean_absolute_difference_as_percent_of_the_mean_size": 1.0, "mean_absolute_difference_in_changes_between_members_as_percent_of_their_mean_size": 0.0}, "HSE06 against r²SCAN": {"on_each_member's_sign": {"agree": 7, "disagree": 0}, "on_each_pair's_order": {"agree": 18, "disagree": 0, "too_close_to_tell": 3}, "mean_difference": 10.7, "mean_absolute_difference_as_percent_of_the_mean_size": 5.4, "mean_absolute_difference_in_changes_between_members_as_percent_of_their_mean_size": 7.4}, "semicore r²SCAN against r²SCAN": {"on_each_member's_sign": {"agree": 7, "disagree": 0}, "on_each_pair's_order": {"agree": 17, "disagree": 0, "too_close_to_tell": 4}, "mean_difference": 17.0, "mean_absolute_difference_as_percent_of_the_mean_size": 8.5, "mean_absolute_difference_in_changes_between_members_as_percent_of_their_mean_size": 13.1}}}, {"quantity": "the mean size of ⁷¹Ga's C_Q over a cell's atoms, in MHz", "methods_and_checks": ["Plane-wave PAW DFT in VASP 6.6.1, with the potentials In_d, Ga_d_GW, Zn, O and H, at 450 eV, in a periodic amorphous cell of about 72 metal atoms, made self-consistent at the one k-point (¼, ¼, ¼). Each run begins with a rough one in PBEsol, which in a charged cell gives a BRMIX warning, as it starts from neutral atoms. Every run is a single point at a structure that r²SCAN relaxed in our DFT code, in a cell that a learned potential had quenched. r²SCAN and LAK are meta-GGAs, and HSE06 is a screened hybrid. A quadrupole coupling, as NMR sees it, is C_Q = eQV_zz/h, where V_zz is the largest principal value in size of the electric field gradient at the nucleus, with the atoms at rest and no spin. η is that tensor's asymmetry, from 0 to 1, and near 1 the sign of C_Q means little. Q is 2.85783 for ²H, −25.58 for ¹⁷O, 772 for ¹¹⁵In, 107 for ⁷¹Ga and 122 for ⁶⁷Zn, in mb (Pyykkö, Mol. Phys. 116, 1328, 2018), the last good to 8%. The cores are frozen, so their polarisation is left out. Semicore r²SCAN frees the s and p shells under the metals' d shells, with their _sv_GW potentials at 520 eV. In, Ga and Zn count as bonded to O within 2.65, 2.35 and 2.5 Å, and to H within 2.45, 2.2 and 2.25, and H to O within 1.3. Against PySCF's r²SCAN with all electrons in 11 small molecules, the gradients at In, Ga and Zn were on average 10 to 12% too small with the usual potentials, and 2 to 4% with semicore ones, which free the next s and p shells. With either they were about 4% too small at O, and 3% too large at H. In four cells of amorphous InGaZnO₄, semicore potentials raised In's by 10%, Ga's by 9% and Zn's by 4%. No value here is corrected for that. In five defects' cells with the usual potentials, a cutoff of 600 eV or four k-points moved an element's in r²SCAN by under 1% on average. No larger cell was tried, and no second code has repeated a film. Against seven measured couplings of Zn, Ga and O in crystalline oxides and hydroxides, r²SCAN's median miss was 20%, which misses our bar of 15%, LAK's 20% and HSE06's 18%. r²SCAN's were 20 to 26% too small at three Ga, 43% at the one Zn, and up to 17% too large at three O. With semicore potentials, which we tried afterwards, its median miss was 18%. We found none at In or H, or in a film."], "members": [{"member": "cell 1", "r²SCAN": 17.5, "LAK": 17.6, "HSE06": 18.1, "semicore r²SCAN": 19.1}, {"member": "cell 2", "r²SCAN": 16.2, "LAK": 16.2, "HSE06": 16.8, "semicore r²SCAN": 17.4}, {"member": "cell 3", "r²SCAN": 13.6, "LAK": 13.6, "HSE06": 14.1, "semicore r²SCAN": 14.9}, {"member": "cell 4", "r²SCAN": 15.9, "LAK": 16.0, "HSE06": 16.5, "semicore r²SCAN": 17.3}, {"member": "cell 5", "r²SCAN": 14.1, "LAK": 14.2, "HSE06": 14.7, "semicore r²SCAN": 15.3}, {"member": "cell 6", "r²SCAN": 17.9, "LAK": 18.0, "HSE06": 18.6, "semicore r²SCAN": 19.3}, {"member": "cell 7", "r²SCAN": 15.7, "LAK": 15.7, "HSE06": 16.3, "semicore r²SCAN": 17.2}], "agreement": {"margin": 0.2, "all methods": {"on_each_member's_sign": {"agree": 7, "disagree": 0}, "on_each_pair's_order": {"agree": 17, "disagree": 0, "too_close_to_tell": 4}}, "LAK against r²SCAN": {"on_each_member's_sign": {"agree": 7, "disagree": 0}, "on_each_pair's_order": {"agree": 19, "disagree": 0, "too_close_to_tell": 2}, "mean_difference": 0.0571, "mean_absolute_difference_as_percent_of_the_mean_size": 0.4, "mean_absolute_difference_in_changes_between_members_as_percent_of_their_mean_size": 3.0}, "HSE06 against r²SCAN": {"on_each_member's_sign": {"agree": 7, "disagree": 0}, "on_each_pair's_order": {"agree": 20, "disagree": 0, "too_close_to_tell": 1}, "mean_difference": 0.6, "mean_absolute_difference_as_percent_of_the_mean_size": 3.8, "mean_absolute_difference_in_changes_between_members_as_percent_of_their_mean_size": 3.0}, "semicore r²SCAN against r²SCAN": {"on_each_member's_sign": {"agree": 7, "disagree": 0}, "on_each_pair's_order": {"agree": 17, "disagree": 0, "too_close_to_tell": 4}, "mean_difference": 1.37, "mean_absolute_difference_as_percent_of_the_mean_size": 8.7, "mean_absolute_difference_in_changes_between_members_as_percent_of_their_mean_size": 9.4}}}, {"quantity": "the mean size of ⁶⁷Zn's C_Q over a cell's atoms, in MHz", "methods_and_checks": ["Plane-wave PAW DFT in VASP 6.6.1, with the potentials In_d, Ga_d_GW, Zn, O and H, at 450 eV, in a periodic amorphous cell of about 72 metal atoms, made self-consistent at the one k-point (¼, ¼, ¼). Each run begins with a rough one in PBEsol, which in a charged cell gives a BRMIX warning, as it starts from neutral atoms. Every run is a single point at a structure that r²SCAN relaxed in our DFT code, in a cell that a learned potential had quenched. r²SCAN and LAK are meta-GGAs, and HSE06 is a screened hybrid. A quadrupole coupling, as NMR sees it, is C_Q = eQV_zz/h, where V_zz is the largest principal value in size of the electric field gradient at the nucleus, with the atoms at rest and no spin. η is that tensor's asymmetry, from 0 to 1, and near 1 the sign of C_Q means little. Q is 2.85783 for ²H, −25.58 for ¹⁷O, 772 for ¹¹⁵In, 107 for ⁷¹Ga and 122 for ⁶⁷Zn, in mb (Pyykkö, Mol. Phys. 116, 1328, 2018), the last good to 8%. The cores are frozen, so their polarisation is left out. Semicore r²SCAN frees the s and p shells under the metals' d shells, with their _sv_GW potentials at 520 eV. In, Ga and Zn count as bonded to O within 2.65, 2.35 and 2.5 Å, and to H within 2.45, 2.2 and 2.25, and H to O within 1.3. Against PySCF's r²SCAN with all electrons in 11 small molecules, the gradients at In, Ga and Zn were on average 10 to 12% too small with the usual potentials, and 2 to 4% with semicore ones, which free the next s and p shells. With either they were about 4% too small at O, and 3% too large at H. In four cells of amorphous InGaZnO₄, semicore potentials raised In's by 10%, Ga's by 9% and Zn's by 4%. No value here is corrected for that. In five defects' cells with the usual potentials, a cutoff of 600 eV or four k-points moved an element's in r²SCAN by under 1% on average. No larger cell was tried, and no second code has repeated a film. Against seven measured couplings of Zn, Ga and O in crystalline oxides and hydroxides, r²SCAN's median miss was 20%, which misses our bar of 15%, LAK's 20% and HSE06's 18%. r²SCAN's were 20 to 26% too small at three Ga, 43% at the one Zn, and up to 17% too large at three O. With semicore potentials, which we tried afterwards, its median miss was 18%. We found none at In or H, or in a film."], "members": [{"member": "cell 1", "r²SCAN": 22.3, "LAK": 22.7, "HSE06": 23.1, "semicore r²SCAN": 23.4}, {"member": "cell 2", "r²SCAN": 30.5, "LAK": 31.0, "HSE06": 30.9, "semicore r²SCAN": 31.6}, {"member": "cell 3", "r²SCAN": 21.7, "LAK": 22.1, "HSE06": 22.0, "semicore r²SCAN": 22.4}, {"member": "cell 4", "r²SCAN": 21.8, "LAK": 22.3, "HSE06": 22.4, "semicore r²SCAN": 22.7}, {"member": "cell 5", "r²SCAN": 17.1, "LAK": 17.5, "HSE06": 17.7, "semicore r²SCAN": 17.7}, {"member": "cell 6", "r²SCAN": 19.9, "LAK": 20.3, "HSE06": 20.7, "semicore r²SCAN": 20.7}, {"member": "cell 7", "r²SCAN": 21.9, "LAK": 22.3, "HSE06": 22.5, "semicore r²SCAN": 22.7}], "agreement": {"margin": 0.2, "all methods": {"on_each_member's_sign": {"agree": 7, "disagree": 0}, "on_each_pair's_order": {"agree": 18, "disagree": 0, "too_close_to_tell": 3}}, "LAK against r²SCAN": {"on_each_member's_sign": {"agree": 7, "disagree": 0}, "on_each_pair's_order": {"agree": 18, "disagree": 0, "too_close_to_tell": 3}, "mean_difference": 0.429, "mean_absolute_difference_as_percent_of_the_mean_size": 1.9, "mean_absolute_difference_in_changes_between_members_as_percent_of_their_mean_size": 1.1}, "HSE06 against r²SCAN": {"on_each_member's_sign": {"agree": 7, "disagree": 0}, "on_each_pair's_order": {"agree": 18, "disagree": 0, "too_close_to_tell": 3}, "mean_difference": 0.586, "mean_absolute_difference_as_percent_of_the_mean_size": 2.6, "mean_absolute_difference_in_changes_between_members_as_percent_of_their_mean_size": 5.1}, "semicore r²SCAN against r²SCAN": {"on_each_member's_sign": {"agree": 7, "disagree": 0}, "on_each_pair's_order": {"agree": 18, "disagree": 0, "too_close_to_tell": 3}, "mean_difference": 0.857, "mean_absolute_difference_as_percent_of_the_mean_size": 3.9, "mean_absolute_difference_in_changes_between_members_as_percent_of_their_mean_size": 5.3}}}, {"quantity": "the mean size of ¹⁷O's C_Q over a cell's atoms, in MHz", "methods_and_checks": ["Plane-wave PAW DFT in VASP 6.6.1, with the potentials In_d, Ga_d_GW, Zn, O and H, at 450 eV, in a periodic amorphous cell of about 72 metal atoms, made self-consistent at the one k-point (¼, ¼, ¼). Each run begins with a rough one in PBEsol, which in a charged cell gives a BRMIX warning, as it starts from neutral atoms. Every run is a single point at a structure that r²SCAN relaxed in our DFT code, in a cell that a learned potential had quenched. r²SCAN and LAK are meta-GGAs, and HSE06 is a screened hybrid. A quadrupole coupling, as NMR sees it, is C_Q = eQV_zz/h, where V_zz is the largest principal value in size of the electric field gradient at the nucleus, with the atoms at rest and no spin. η is that tensor's asymmetry, from 0 to 1, and near 1 the sign of C_Q means little. Q is 2.85783 for ²H, −25.58 for ¹⁷O, 772 for ¹¹⁵In, 107 for ⁷¹Ga and 122 for ⁶⁷Zn, in mb (Pyykkö, Mol. Phys. 116, 1328, 2018), the last good to 8%. The cores are frozen, so their polarisation is left out. Semicore r²SCAN frees the s and p shells under the metals' d shells, with their _sv_GW potentials at 520 eV. In, Ga and Zn count as bonded to O within 2.65, 2.35 and 2.5 Å, and to H within 2.45, 2.2 and 2.25, and H to O within 1.3. Against PySCF's r²SCAN with all electrons in 11 small molecules, the gradients at In, Ga and Zn were on average 10 to 12% too small with the usual potentials, and 2 to 4% with semicore ones, which free the next s and p shells. With either they were about 4% too small at O, and 3% too large at H. In four cells of amorphous InGaZnO₄, semicore potentials raised In's by 10%, Ga's by 9% and Zn's by 4%. No value here is corrected for that. In five defects' cells with the usual potentials, a cutoff of 600 eV or four k-points moved an element's in r²SCAN by under 1% on average. No larger cell was tried, and no second code has repeated a film. Against seven measured couplings of Zn, Ga and O in crystalline oxides and hydroxides, r²SCAN's median miss was 20%, which misses our bar of 15%, LAK's 20% and HSE06's 18%. r²SCAN's were 20 to 26% too small at three Ga, 43% at the one Zn, and up to 17% too large at three O. With semicore potentials, which we tried afterwards, its median miss was 18%. We found none at In or H, or in a film."], "members": [{"member": "cell 1", "r²SCAN": 3.28, "LAK": 3.06, "HSE06": 3.44, "semicore r²SCAN": 3.28}, {"member": "cell 2", "r²SCAN": 3.38, "LAK": 3.15, "HSE06": 3.55, "semicore r²SCAN": 3.37}, {"member": "cell 3", "r²SCAN": 3.24, "LAK": 3.02, "HSE06": 3.41, "semicore r²SCAN": 3.24}, {"member": "cell 4", "r²SCAN": 2.98, "LAK": 2.8, "HSE06": 3.12, "semicore r²SCAN": 2.97}, {"member": "cell 5", "r²SCAN": 3.15, "LAK": 2.94, "HSE06": 3.31, "semicore r²SCAN": 3.15}, {"member": "cell 6", "r²SCAN": 3.29, "LAK": 3.07, "HSE06": 3.45, "semicore r²SCAN": 3.29}, {"member": "cell 7", "r²SCAN": 3.58, "LAK": 3.33, "HSE06": 3.76, "semicore r²SCAN": 3.57}], "agreement": {"margin": 0.02, "all methods": {"on_each_member's_sign": {"agree": 7, "disagree": 0}, "on_each_pair's_order": {"agree": 20, "disagree": 0, "too_close_to_tell": 1}}, "LAK against r²SCAN": {"on_each_member's_sign": {"agree": 7, "disagree": 0}, "on_each_pair's_order": {"agree": 20, "disagree": 0, "too_close_to_tell": 1}, "mean_difference": -0.219, "mean_absolute_difference_as_percent_of_the_mean_size": 6.7, "mean_absolute_difference_in_changes_between_members_as_percent_of_their_mean_size": 10.8}, "HSE06 against r²SCAN": {"on_each_member's_sign": {"agree": 7, "disagree": 0}, "on_each_pair's_order": {"agree": 20, "disagree": 0, "too_close_to_tell": 1}, "mean_difference": 0.163, "mean_absolute_difference_as_percent_of_the_mean_size": 5.0, "mean_absolute_difference_in_changes_between_members_as_percent_of_their_mean_size": 6.5}, "semicore r²SCAN against r²SCAN": {"on_each_member's_sign": {"agree": 7, "disagree": 0}, "on_each_pair's_order": {"agree": 20, "disagree": 0, "too_close_to_tell": 1}, "mean_difference": -0.00429, "mean_absolute_difference_as_percent_of_the_mean_size": 0.1, "mean_absolute_difference_in_changes_between_members_as_percent_of_their_mean_size": 2.6}}}]}